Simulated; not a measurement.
{"formula": "LaWO4Cl", "space_group": "Pnma", "property": "dielectric response", "method": {"name": "r²SCAN perturbation theory, at 0 K", "program": "dft", "known_error": "In our tests against measurements, in r²SCAN, electronic permittivities under 5, in transition metals' compounds, were typically 10% off (4 crystals), and static ones under 20 were 4% off (85, mostly measured at room temperature)."}, "notes": ["The indices and the reflectance, at normal incidence, hold well below the gap and above the vibrations, and the polarisability is by Clausius and Mossotti's relation. A single permittivity is a mean over directions, and the single index and the reflectance follow from the mean electronic permittivity. The principal indices are listed lowest first, and the birefringence is their spread.", "Tensors have x along a and y in the plane of a and b, and a Born tensor is that of the atom at its site's listed position, with a row for each direction of the field. An element's sites are numbered in the structure's order.", "The listed frequencies are harmonic, at Γ and transverse, with each degenerate set given once. Stability away from Γ wasn't calculated.", "The values leave out spin–orbit coupling.", "The remaining notes are on the crystal's structure and ground state.", "A real form can lie above another if it is made at high pressure or temperature. DFT can also misrank two forms, as r²SCAN puts rutile above anatase, and hcp Co above bcc.", "In a wide-gap oxide of Ti, V, Nb, Ta, Mo or W, the gap in r²SCAN is typically 0 to 15% below the measured edge of absorption, by our tests."], "caution": "Some of these results are doubtful; see the notes after them.", "structure": {"cell": {"a": 19.218, "b": 5.809, "c": 4.014}, "sites": [["La", "4c", 0.1025, 0.25, 0.2472], ["W", "4c", 0.3193, 0.25, 0.1816], ["O", "4c", 0.2285, 0.25, 0.257], ["O", "4c", 0.3233, 0.25, 0.7399], ["O", "8d", 0.1341, 0.0176, 0.7516], ["Cl", "4c", 0.4845, 0.25, 0.7523]], "relaxed_in": "r²SCAN", "starting_structure": "a calculated one from the Materials Project"}, "values": {"static_permittivity": 18.8, "electronic_permittivity": 4.05, "ionic_permittivity": 14.8, "refractive_index": 2.01, "principal_refractive_indices": [1.998, 2.0, 2.037], "birefringence": 0.04, "reflectance_below_the_gap": 0.113, "electronic_polarisability_Å3_per_formula_unit": 13.5, "static_permittivity_tensor": [[11.9, 0, 0], [0, 32.1, 0], [0, 0, 12.6]], "electronic_permittivity_tensor": [[3.99, 0, 0], [0, 4.0, 0], [0, 0, 4.15]], "born_charges_e": [{"site": "La", "mean": 4.71, "tensor": [[4.84, 0, -0.01], [0, 4.6, 0], [-0.01, 0, 4.69]]}, {"site": "W", "mean": 5.34, "tensor": [[4.51, 0, -0.3], [0, 4.97, 0], [-0.3, 0, 6.55]]}, {"site": "O1", "mean": -1.88, "tensor": [[-3.81, 0, 0.36], [0, -0.75, 0], [0.52, 0, -1.09]]}, {"site": "O2", "mean": -2.17, "tensor": [[-0.89, 0, 0.23], [0, -1.04, 0], [0.2, 0, -4.59]]}, {"site": "O3", "mean": -2.3, "tensor": [[-1.48, 0.99, 0.15], [1.42, -3.26, -0.33], [0.17, -0.23, -2.16]]}, {"site": "Cl", "mean": -1.4, "tensor": [[-1.68, 0, 0.04], [0, -1.27, 0], [0.03, 0, -1.25]]}], "infrared_active_frequencies_cm-1": [46, 60, 85, 100, 102, 102, 126, 133, 135, 140, 194, 200, 245, 245, 264, 274, 297, 310, 335, 362, 364, 368, 376, 383, 712, 783, 784, 800, 865, 933, 939], "permittivity_that_each_adds": [0.0, 4.51, 4.27, 0.02, 0.01, 0.02, 0.0, 0.0, 1.15, 1.84, 0.01, 0.43, 0.04, 0.0, 0.11, 0.04, 0.49, 0.0, 0.03, 0.03, 0.56, 0.03, 0.03, 0.16, 0.47, 0.28, 0.0, 0.03, 0.17, 0.0, 0.07], "other_optical_frequencies_cm-1": [9, 32, 41, 42, 60, 61, 64, 84, 93, 94, 107, 112, 114, 115, 127, 145, 151, 153, 155, 168, 168, 188, 197, 201, 247, 253, 255, 264, 280, 297, 310, 335, 364, 364, 369, 369, 375, 377, 381, 381, 383, 711, 712, 713, 782, 783, 799, 898, 931, 985], "highest_polar_longitudinal_frequency_cm-1": 985}, "ground_state": {"method": "r²SCAN", "program": "dft", "energy_above_hull_meV_per_atom": 11, "magnetic_order": "none"}, "notes_on_the_results": {"notes": ["Of the 14.8 that the ions add to the mean permittivity, 4.51 comes from the vibration at 60 cm⁻¹ (kinetic energy 88% Cl and 11% La), 4.27 from that at 85 cm⁻¹ (51% La, 23% W and 22% O) and 1.84 from that at 140 cm⁻¹ (65% La, 21% W and 11% O). The polar vibrations' mean frequency, weighted by what each adds and taken over inverse squares, is 85 cm⁻¹.", "The lowest optical vibration's kinetic energy is 45% W, 40% La and 15% O, and the highest one's 92% O.", "The lowest frequency is too near zero to tell whether the crystal would distort, since for such a vibration a real one under 20 cm⁻¹ can't be told from an imaginary one.", "The structure's symmetry forbids piezoelectricity.", "The remaining notes are on the crystal's structure and ground state.", "The crystal lies 11 meV per atom above another structure of this formula, one built by analogy with a form of LaMoO₄Cl, in space group P2_1/c."]}, "run_times": {"this_property": ["r²SCAN DFPT Γ-point phonons, permittivity and Born charges with their ground state (28 atoms, 20 k-points, further k-points of its own for the field's response): 1.8 min on 16 vCPUs (AMD EPYC)."]}}